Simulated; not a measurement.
{"formula": "Yb2SI2", "space_group": "R-3m", "property": "electric field gradients and quadrupole couplings", "method": {"name": "r²SCAN+rVV10", "program": "dft", "known_error": "In our tests on 74 crystals, 83 quadrupole couplings of various elements lay typically 10% from the measured ones, and within 25% four times in five, though small ones can be far off."}, "notes": ["The gradients are for atoms at rest. Vzz is the tensor's principal value of largest size. A coupling is the size of eQVzz/h, for the isotope's tabulated quadrupole moment Q (Stone, IAEA, INDC(NDS)-0833, 2021).", "Spin–orbit coupling is left out, which can move the gradients at and beside Yb and I. In our tests it moved some heavy elements' by next to nothing, and Bi's in Bi₂Se₃ by over half.", "The remaining notes are on the crystal's structure and ground state.", "r²SCAN binds trivalent Yb too weakly, by about 0.6 eV for each Yb atom beyond its usual error, and divalent YbCl₂ by 0.4, in our tests against measurement.", "r²SCAN puts ytterbium's filled 4f states too high, so the real gap may be much wider than r²SCAN's.", "With spin–orbit coupling a gap in r²SCAN+rVV10 is usually too narrow, so it needn't be nearer the real one than the gap without."], "structure": {"cell": {"a": 4.136, "c": 30.989}, "sites": [["Yb", "6c", 0, 0, 0.3823], ["S", "3a", 0, 0, 0], ["I", "6c", 0, 0, 0.2224]], "relaxed_in": "r²SCAN+rVV10", "starting_structure": "a calculated one from the Alexandria database"}, "values": {"sites": {"Yb": {"Vzz_1e21_V_per_m2": null}, "S": {"Vzz_1e21_V_per_m2": -1.56, "asymmetry": 0.0, "isotope": "33S", "quadrupole_coupling_size_MHz": 2.61, "highest_NQR_line_MHz": 1.31}, "I": {"Vzz_1e21_V_per_m2": 6.18, "asymmetry": 0.0, "Vzz_axis": "along c", "isotope": "127I", "quadrupole_coupling_size_MHz": 103, "highest_NQR_line_MHz": 30.9}}}, "ground_state": {"method": "r²SCAN+rVV10", "program": "dft", "energy_above_hull_meV_per_atom": 44, "magnetic_order": "none"}, "notes_on_the_results": {"notes": ["In 10²¹ V/m², Vzz comes out as −0.17 (asymmetry 0.00) at Yb. That isn't given as a value, since the f shell may be partly filled, and this calculation can't be relied on for which of its orbitals are filled.", "By Löwdin's projections, I's p orbital along the axis of Vzz holds 1.72 electrons, and the two across it 1.72 each on average. These counts move charge from anions to cations, so they compare only between sites with like neighbours, and to about 0.03 electron. In our tests an imbalance of under 0.2 electron followed the gradient poorly.", "The remaining notes are on the crystal's structure and ground state.", "Spin–orbit coupling takes the ground state's density of states at the Fermi level from 0.00 to 4.45 per eV per atom."]}, "run_times": {"this_property": ["r²SCAN+rVV10 single point with electric field gradients (5 atoms, 338 k-points): 39 s on 4 vCPUs (Intel Xeon).", "r²SCAN+rVV10 single point (5 atoms, 338 k-points): 40 s on 4 vCPUs (Intel Xeon).", "Together these used 5.3 vCPU-minutes."]}}